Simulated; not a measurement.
{"property": "adsorption energy", "adsorbate": "Ru(acac)3", "adsorbate_name": "tris(acetylacetonato)ruthenium", "adsorbate_formula": "C15H21O6Ru", "surface": "Mo(110), with half a layer of O in threefold hollows (2×1)", "series": ["Adsorption of compounds of Ru on Mo(110), with half a layer of O in threefold hollows (2×1), changing the ligands", "Adsorption of Ru(acac)3 on metals with adsorbed O, changing the metal, with its usual cover of O", "Adsorption of Ru(acac)3 on the metals, nitrides and oxides that meet in selective deposition, changing the surface"], "definition": "The energy of the slab with one adsorbate, less those of the relaxed clean slab and the free adsorbate, so that a negative one means binding. It has no zero-point, thermal or spin–orbit term.", "method": "Plane-wave PAW DFT, with a dipole correction and Gaussian smearing of 0.2 eV, extrapolated to none. r²SCAN+rVV10 relaxed the slabs at a cutoff of 570 eV with a shifted 2×2 mesh, and their energies are single points with a shifted 3×3 mesh. rev-vdW-DF2 and vdW-DF2 each relaxed the lowest structure and its references again, with no search of its own (so a looser form may be lower in it) and with the slab scaled to its own lattice, at 510 eV (570 for vdW-DF2). The free adsorbate is in a box, at Γ with 0.01 eV of smearing, relaxed from a conformer that the learned potential OrbMol chose. The DFT code's cutoffs are the middle of a smooth edge, and its single points have its search for lower electronic states. Its runs with the adsorbate are spin-polarised, with a free moment.", "slab": "The slab was cut from the bulk crystal, with 4 atomic layers. The lowest 2 are held at the bulk's places. Its pattern was then repeated in a wider cell. Its cell has 104 Mo and 13 O, and one adsorbate on one side, which is 0.55 per nm².", "search": "The learned potential PET-MAD with D3 and another learned potential proposed poses from 240 starts and 64 further moves. DFT took a few steps in 10 trials, and went on to relax 4. The search was for the whole molecule, and didn't look for its reactions, whose products may lie much lower. Starts were put in contact, so a barrier may lie between the gas and a structure here.", "known_errors": "This sort of face wasn't checked against measurements. On others r²SCAN+rVV10 mostly bound small adsorbates too strongly, with mean errors of 23% for atoms, radicals and CO on bare metals, 31% for other molecules there and 41% on bare conducting compounds. Against the RPA on its own structures, on Cu, Ru, Mo and TiN, r²SCAN+rVV10 bound molecules more strongly by 0.42 eV on average (44%, in 38 cases), and atoms and radicals by 0.45 eV (12%, in 17). rev-vdW-DF2 did so by 21% and 13%. In 70 random cases, two searches that were at least as thorough as this one differed by over 0.05 eV in five (by up to 1.2 eV, or about 50%), and in a sixth only one of them found a minimum with the molecule whole. So a lower structure is missed in a few per cent or more. In 25 cases, 1.3 to 2 times the area moved the energy by 0.02 eV on average (1%), and 0.19 at most. On ten metallic faces two more held layers moved CO's and O's energies by 0.06 eV on average (2%), and by 0.13 at most.", "notes": ["The pattern of O is borrowed from W(110)."], "doubts": ["Some of these results are doubtful; see the notes after them."], "adsorption_energy_eV": {"r²SCAN+rVV10": -2.03, "rev-vdW-DF2": -1.63, "vdW-DF2": -1.37}, "agreement": "The 3 functionals agree on the sign. They span 0.66 eV, or 33% of r²SCAN+rVV10's value.", "in_r²SCAN+rVV10": {"geometry": {"about": "A bond here is a distance within 0.4 Å of the sum of two covalent radii, or 0.3 Å with H.", "binding": "Its Ru is bonded to 1 O of the surface; 1 of its O is bonded to 3 Mo of the surface. Within the adsorbate 1 Ru–O bond opened.", "bonds_to_the_surface": {"adsorbate Ru (which had bonds to 6 O) to surface O (which had bonds to 3 Mo)": {"ang": [2.08], "bond_index_ICOBI": [0.35]}, "adsorbate O (which had bonds to 1 C and 1 Ru) to surface Mo (which had 1 O among its neighbours)": {"ang": [2.21, 2.29], "bond_index_ICOBI": [0.27, 0.22]}, "adsorbate O (which had bonds to 1 C and 1 Ru) to surface Mo (which had 2 O among its neighbours)": {"ang": [2.52], "bond_index_ICOBI": [0.11]}}, "height_of_its_lowest_O_over_the_outermost_O_ang": 0.55, "its_most_changed_bonds_free_and_adsorbed_ang": {"Ru–O": [[1.995, 3.446], [2.013, 2.051], [1.994, 2.024], [1.995, 1.979]], "C–O": [[1.281, 1.329], [1.277, 1.29], [1.268, 1.279], [1.268, 1.261]], "C–C": [[1.393, 1.371], [1.4, 1.388], [1.5, 1.491], [1.502, 1.494]]}, "largest_move_in_the_slab_but_for_H_ang": {"O": 0.2}, "shortest_distance_to_its_periodic_images_ang": 4.24}, "parts_of_the_energy_eV": {"straining_the_slab": 0.3, "straining_the_adsorbate": 2.88, "between_its_periodic_images_without_the_slab": 0.01, "joining_the_two_in_those_shapes": -5.22}, "rVV10's_term_within_the_whole_eV": -1.48, "bader_charges_e": {"net_on_the_adsorbate's_atoms": -0.06, "at_its_closest_bonds_before_and_after": {"adsorbate Ru (which had bonds to 6 O)": [1.73, 1.67], "surface O (which had bonds to 3 Mo)": [-1.09, -1.14], "surface Mo (which had 1 O among its neighbours)": [0.38, 0.53], "adsorbate O (which had bonds to 1 C and 1 Ru)": [-1.15, -1.24]}}, "dipole_of_the_free_adsorbate_debye": 0.64, "work_function_clean_and_covered_eV": [5.18, 3.76], "d_band_centre_of_the_clean_site_from_the_fermi_level_eV": {"Mo": -0.36}, "moments_muB": {"free_adsorbate": 1.0, "clean_slab": 0.0, "slab_with_the_adsorbate": 0.84, "of_which_on_the_adsorbate_by_hirshfeld": 0.86}, "other_relaxed_structures": [{"binding": "1 of its O is bonded to 2 Mo of the surface; 1 of its C is bonded to 1 Mo of the surface; its Ru is bonded to 1 O of the surface; 1 of its C is bonded to 2 Mo of the surface. Within the adsorbate 1 Ru–O bond opened.", "closest_bonds": ["adsorbate O (which had bonds to 1 C and 1 Ru) to surface Mo (which had 1 O among its neighbours), 2.06 Å", "adsorbate C (which had bonds to 2 C and 1 O) to surface Mo (which had 1 O among its neighbours), 2.21 Å"], "energy_from_the_same_zero_eV": -1.97}, {"binding": "No atom of it is within bonding distance of the surface, and it has no ordinary hydrogen bond.", "energy_from_the_same_zero_eV": -1.1}], "structure": {"about": "In Å, from the slab's nearest atom, with z along the outward normal.", "cell_ang": [[13.704, 0.0, 0.0], [-5.41, 13.261, 0.0], [0.0, 0.0, 32.0]], "adsorbate": ["Ru -0.12 -0.39 2.03", "C 4.04 -0.81 3.03", "C 2.61 -1.15 2.74", "O 1.86 -0.18 2.39", "C 2.22 -2.50 2.83", "C 1.00 -3.04 2.44", "C 0.71 -4.49 2.64", "O 0.04 -2.36 1.92", "H 4.10 0.08 3.65", "H 4.55 -0.61 2.08", "H 4.55 -1.64 3.52", "H 2.97 -3.20 3.18", "H 0.09 -4.87 1.83", "H 0.15 -4.60 3.57", "H 1.63 -5.08 2.71", "C -1.14 -1.13 6.09", "C -1.30 -0.97 4.60", "O -0.24 -0.59 4.00", "C -2.54 -1.22 4.00", "C -2.87 -1.10 2.64", "C -4.27 -1.41 2.22", "O -2.07 -0.75 1.71", "H -2.06 -1.47 6.56", "H -0.34 -1.84 6.29", "H -0.85 -0.17 6.52", "H -3.34 -1.52 4.66", "H -4.28 -2.33 1.63", "H -4.64 -0.60 1.57", "H -4.94 -1.53 3.06", "C 3.58 2.42 2.05", "C 2.15 2.39 1.65", "O 1.88 1.92 0.43", "C 1.20 2.95 2.46", "C -0.19 2.68 2.48", "C -1.14 3.74 2.95", "O -0.70 1.58 2.16", "H 3.67 2.21 3.12", "H 4.02 3.40 1.84", "H 4.16 1.68 1.49", "H 1.57 3.64 3.21", "H -0.66 4.41 3.67", "H -1.42 4.36 2.09", "H -2.04 3.30 3.37"], "nearest_atoms_of_the_slab": ["O 0.00 0.00 0.00", "O 3.70 4.25 -0.16", "Mo 0.35 1.77 -1.17", "O -1.00 -4.98 -0.11", "Mo 2.95 0.78 -1.24", "O -3.53 -3.94 -0.12", "Mo 2.05 3.78 -1.25", "O -6.05 -2.92 -0.12", "O 5.13 -1.89 -0.12", "O 1.53 -5.98 -0.12", "O -2.47 1.18 -0.15", "O 2.60 -0.94 -0.13", "O -1.36 6.26 -0.11", "O 6.22 3.21 -0.12", "Mo -1.59 -0.33 -1.23", "Mo 4.60 2.78 -1.28", "Mo -3.21 -2.32 -1.32", "Mo -5.73 -1.31 -1.31", "Mo -4.10 0.72 -1.26", "O -4.96 2.19 -0.12", "Mo -0.68 -3.36 -1.29", "O 1.16 5.25 -0.10", "Mo 0.96 -1.35 -1.26", "Mo -0.13 -6.43 -1.24", "Mo -0.48 4.80 -1.23", "Mo 5.42 -0.27 -1.30", "Mo 1.85 -4.38 -1.31", "Mo -5.18 -4.39 -1.24"]}}, "as_the_other_functionals_relaxed_it": {"rev-vdW-DF2": {"lattice_longer_by_percent": 0.1, "bond_from_its_Ru_to_O_ang": 2.08}, "vdW-DF2": {"lattice_longer_by_percent": 2.7, "binding": "Its Ru is bonded to 1 O of the surface; 1 of its O is bonded to 2 Mo of the surface. Within the adsorbate 1 Ru–O bond opened.", "bond_from_its_Ru_to_O_ang": 2.17}}, "orbital_levels_from_the_vacuum_eV": {"about": "An empty level within 1.2 eV of the vacuum is left out.", "r²SCAN+rVV10": {"free_adsorbate": {"highest_filled": -4.09, "lowest_empty": -3.24}}}, "notes_on_the_results": {"doubts": ["It counts as whole, but has 1 Ru–O bond stretched by over 18%, and so has gone part of the way to a reaction."]}, "runs_below": "They are those on the slab with its adsorbate, and any that ran out of memory. The references' had like inputs, and are left out with their warnings. The first steps were stopped after six on purpose, which the DFT code can call a failure.", "run_times": ["relaxations with a learned potential, and not DFT (160 atoms): 57 s on one shared H100.", "search for poses with the learned potential PET-MAD-S 1.6.0 and D3 (160 atoms): 3,489 s on 16 vCPUs (AMD EPYC).", "r²SCAN+rVV10 first steps from several poses in the DFT code, 3 runs (160 atoms): 1,410 to 3,651 s each on 32 vCPUs (AMD EPYC).", "r²SCAN+rVV10 relaxation, 4 runs (160 atoms): 317 to 3,189 s each on 32 vCPUs (AMD EPYC, Intel Xeon).", "run in the DFT code that needed more memory: 1,077 s on 60 vCPUs (Intel Xeon).", "r²SCAN+rVV10 single point (160 atoms): 2,230 s on 32 vCPUs (Intel Xeon).", "r²SCAN+rVV10 single point, 2 runs (160 atoms): 718 to 858 s each on 60 vCPUs (AMD EPYC, Intel Xeon).", "rev-vdW-DF2 relaxation (160 atoms): 1,152 s on 32 vCPUs (AMD EPYC).", "rev-vdW-DF2 single point (160 atoms): 533 s on 60 vCPUs (Intel Xeon).", "vdW-DF2 relaxation (160 atoms): 2,484 s on 32 vCPUs (AMD EPYC).", "vdW-DF2 single point (160 atoms): 701 s on 60 vCPUs (Intel Xeon)."]}